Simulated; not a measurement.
{"material": "amorphous SiO₂/largely crystalline HfO₂ with an oxide layer of 75% Ta and 25% Ca", "family": "dipole layers between amorphous silica and largely crystalline hafnia", "design": {"dopant": "Ca", "codopant": "Ta", "share": 75}, "added_cations_1e14_per_cm2": {"Ca": 1.81, "Ta": 5.44}, "method": "Learned potentials made this structure. NEP89 quenched the two films, and PET-MAD relaxed them, and then, with every mass set to 25 u, melted the middle of the stack at 5000 K, held it at 3200 K for 4.5 ps, cooled it to 1400 K in 9 ps and then to 100 K, and relaxed it. r²SCAN at 500 eV (PAW, Γ point, dipole correction) then relaxed it for up to 12 steps, towards 0.12 eV/Å. Atoms tagged 0 stayed where the potentials put them, and those tagged 2 moved as one body. The undoped stacks' and crystalline oxides' values were calculated beforehand in the DFT code, with the same PAW files. A threshold shift is the vacuum step of a blank, which is the same stack with a layer of HfO₂, less this stack's.", "check_against_measurements": "This method missed its check: for six elements, differences between mean shifts were 0.32 V off, where 0.25 was allowed and predicting no change gives 0.44. That supports a large change's direction, and not its size. The other quantities are unchecked. No measured shift was compared for Ca.", "limits": "There is no silicon channel, gate metal or fixed charge, and the layer was put at the interface by hand. The potentials have no explicit long-range electrostatics. PET-MAD's energies favour large dipoles more than r²SCAN's do, so it probably exaggerates differences between layers. The slab's free faces can set its gap. The melt's height is fixed by an assumed volume for each oxide, which the added thickness mostly repeats.", "note": "This is one small glass. Its step scatters from glass to glass by 0.6 to 1.2 V, depending on the layer, so only the mean of many is a prediction. A state's shares are as the DFT code divides it among the atoms, and another division would give other shares.", "zero_of_the_shifts": "The blank only adds HfO₂ to HfO₂, which should shift nothing, yet its vacuum step lies 0.26 ± 0.05 V from that of the stack with no layer, for an unknown cause. So the zero of these shifts is unsure by about that much, and those from the blank were mostly more negative than the measured ones.", "threshold_shift_of_all_cells_V": {"mean": -0.268, "standard_error": 0.07, "cells": 128, "mean_from_the_stack_with_no_layer": -0.003}, "r2SCAN": {"vacuum_step_hafnia_less_silica_eV": -1.352, "slab_gap_eV": 3.879, "highest_filled_state_shares": {"Si": 0.0, "O": 0.95, "Hf": 0.04, "Ta": 0.01, "Ca": 0.0}, "lowest_empty_state_shares": {"Si": 0.0, "O": 0.35, "Hf": 0.09, "Ta": 0.55, "Ca": 0.01}, "threshold_shift_V": 0.391, "largest_force_left_eV_per_angstrom": 1.743, "dopants": {"Ca": {"effective_coordination_number": 5.43, "oxygen_bond_angstrom": 2.38, "share_of_its_oxygens_on_Si": 0.36, "share_of_its_oxygens_on_Hf": 0.55}, "Ta": {"effective_coordination_number": 5.66, "oxygen_bond_angstrom": 1.984, "share_of_its_oxygens_on_Si": 0.19, "share_of_its_oxygens_on_Hf": 0.75}}, "Si_O_Si_bridges": 44, "oxygens_on_one_Si": 8, "O_O_bonds": 0}, "structure_from_the_learned_potentials": {"cell_angstrom": [10.5, 10.5, 29.0], "elements": "Si O Si O O Si Si O Si O O O O Si O Si O O O O Si O Si O O Si Si Si O O O O Si O O Si O O O Si O O O Si O Si O O O O O O O Si Si O O O O O O O Si Si Si O Si O O Si O O Hf Hf Hf Hf Hf O O O Hf Hf O Hf Hf O O O O O O Hf O O O O O O Hf Hf O Hf O O O O O O Hf O O O Hf O Hf O Hf Hf O O O O O Hf O Hf O O O O O Hf Hf O Hf Hf O O O O O O O O O O O O Ta O O O Ta O O O O Ta Ca Ca O O O Ta O Ta O Ta O", "tags": "1111001010010000000001011110000101010010101000101011001100011111111100112221222221112211211212121111121211121212221211212212121212211221211121221111111111111111111111111", "positions_angstrom": [[7.362, 4.829, 8.904], [5.316, 2.958, 12.263], [0.738, 1.743, 11.096], [0.033, 1.442, 12.524], [0.617, 8.298, 5.559], [5.634, 7.336, 8.24], [5.725, 4.353, 11.515], [6.863, 6.361, 8.69], [10.009, 0.226, 13.466], [8.092, 10.269, 7.636], [0.619, 5.64, 5.695], [5.165, 8.123, 9.578], [3.835, 1.949, 5.069], [0.667, 4.243, 6.525], [4.625, 6.351, 7.414], [8.202, 0.136, 6.041], [4.425, 3.103, 7.31], [7.179, 9.641, 5.229], [0.771, 4.534, 8.124], [8.822, 2.155, 8.27], [4.677, 1.736, 8.149], [6.409, 4.143, 10.043], [8.435, 2.931, 6.903], [2.575, 10.113, 9.514], [8.876, 4.67, 9.442], [3.412, 6.494, 11.581], [3.361, 0.66, 10.464], [1.352, 7.004, 6.155], [7.817, 1.752, 5.918], [5.42, 7.312, 5.068], [9.778, 3.491, 6.203], [0.588, 8.478, 9.855], [3.579, 0.453, 5.712], [7.367, 3.248, 14.34], [2.006, 3.444, 6.092], [5.179, 8.78, 11.062], [9.753, 10.49, 5.561], [1.272, 7.04, 7.789], [4.35, 7.768, 12.023], [5.799, 8.831, 5.634], [4.508, 10.27, 11.17], [2.869, 7.014, 5.607], [2.308, 1.434, 11.419], [7.788, 0.97, 8.684], [6.238, 1.427, 8.473], [0.658, 9.84, 6.057], [8.539, 5.764, 14.432], [2.009, 0.063, 5.502], [0.429, 5.906, 10.184], [0.725, 9.852, 7.666], [7.999, 0.412, 10.185], [9.045, 9.786, 12.49], [3.978, 0.544, 7.29], [3.627, 3.347, 5.915], [10.474, 4.494, 9.562], [0.255, 0.648, 9.982], [5.976, 8.555, 7.227], [4.214, 4.76, 5.316], [7.401, 4.099, 7.426], [2.357, 6.108, 12.762], [9.099, 0.723, 14.658], [3.977, 1.857, 9.581], [7.229, 4.908, 14.094], [1.276, 7.063, 9.439], [7.702, 10.315, 11.663], [4.395, 5.237, 11.311], [0.996, 9.914, 9.24], [2.034, 3.62, 14.306], [4.566, 9.791, 5.151], [4.319, 6.324, 5.811], [0.406, 3.224, 10.5], [2.726, 6.91, 10.157], [6.835, 4.51, 22.401], [9.423, 2.756, 23.499], [4.172, 9.759, 23.492], [2.859, 2.647, 15.897], [9.425, 9.756, 23.497], [8.276, 1.01, 23.925], [5.426, 6.257, 21.916], [2.704, 6.258, 22.112], [1.589, 4.51, 22.403], [10.448, 6.254, 19.848], [3.088, 8.884, 16.626], [5.006, 2.751, 19.743], [9.422, 6.255, 23.499], [5.466, 4.512, 23.876], [9.566, 8.097, 20.007], [5.753, 0.304, 14.67], [0.216, 8.011, 23.865], [3.131, 0.555, 15.502], [6.541, 9.548, 18.769], [1.589, 8.01, 22.395], [0.929, 3.318, 18.222], [8.274, 4.51, 23.927], [6.856, 7.51, 20.213], [0.215, 4.505, 23.873], [0.766, 1.139, 20.184], [8.957, 2.284, 18.804], [2.578, 7.935, 18.442], [4.786, 10.156, 16.312], [1.435, 7.881, 20.239], [6.838, 8.004, 22.397], [1.365, 4.487, 20.263], [2.702, 2.761, 22.115], [2.402, 4.598, 16.48], [3.824, 6.229, 17.985], [8.978, 6.25, 18.407], [0.177, 2.752, 21.917], [7.825, 4.361, 18.622], [7.956, 6.255, 22.105], [6.515, 4.504, 20.267], [5.423, 2.767, 21.916], [6.839, 1.009, 22.397], [2.702, 9.76, 22.104], [0.407, 9.704, 19.66], [5.465, 1.011, 23.864], [8.058, 8.207, 18.698], [4.562, 10.122, 19.839], [8.276, 8.002, 23.925], [7.467, 0.683, 16.714], [7.951, 2.761, 22.111], [3.025, 8.013, 23.922], [1.294, 6.222, 18.309], [4.172, 2.761, 23.502], [3.948, 4.573, 19.87], [1.586, 1.009, 22.398], [6.388, 5.902, 18.002], [3.025, 1.008, 23.923], [8.745, 4.329, 16.788], [0.174, 9.76, 21.912], [5.466, 8.01, 23.868], [5.169, 6.533, 16.365], [9.327, 6.183, 16.225], [3.025, 4.512, 23.932], [4.174, 6.26, 23.501], [5.308, 6.253, 19.757], [5.425, 9.755, 21.909], [5.757, 8.393, 16.132], [6.418, 1.112, 20.288], [6.542, 2.755, 18.315], [0.181, 6.254, 21.918], [4.227, 8.027, 19.677], [0.216, 1.004, 23.871], [7.948, 9.756, 22.115], [0.69, 9.843, 14.305], [6.78, 5.088, 12.531], [2.553, 9.849, 19.177], [7.057, 0.977, 12.557], [2.543, 4.56, 18.458], [0.606, 6.335, 15.324], [8.495, 7.97, 16.622], [6.712, 9.017, 11.568], [2.114, 5.501, 14.597], [6.097, 5.386, 15.124], [3.597, 6.457, 15.137], [0.711, 9.153, 17.56], [1.006, 1.334, 16.399], [7.375, 0.834, 18.543], [9.272, 2.223, 16.229], [7.693, 9.504, 15.13], [8.977, 10.207, 18.893], [3.577, 3.0, 17.926], [4.622, 2.683, 14.986], [0.025, 2.877, 19.788], [9.326, 4.439, 20.084], [5.995, 2.039, 13.807], [3.798, 1.333, 20.374], [1.496, 10.084, 16.04], [4.927, 0.615, 18.022]]}, "structure_after_r2SCAN": {"cell_angstrom": [10.5, 10.5, 29.0], "elements": "Si O Si O O Si Si O Si O O O O Si O Si O O O O Si O Si O O Si Si Si O O O O Si O O Si O O O Si O O O Si O Si O O O O O O O Si Si O O O O O O O Si Si Si O Si O O Si O O Hf Hf Hf Hf Hf O O O Hf Hf O Hf Hf O O O O O O Hf O O O O O O Hf Hf O Hf O O O O O O Hf O O O Hf O Hf O Hf Hf O O O O O Hf O Hf O O O O O Hf Hf O Hf Hf O O O O O O O O O O O O Ta O O O Ta O O O O Ta Ca Ca O O O Ta O Ta O Ta O", "tags": "1111001010010000000001011110000101010010101000101011001100011111111100112221222221112211211212121111121211121212221211212212121212211221211121221111111111111111111111111", "positions_angstrom": [[7.359, 4.828, 8.878], [5.461, 3.084, 12.294], [0.676, 1.811, 11.035], [-0.17, 1.554, 12.395], [0.617, 8.298, 5.559], [5.634, 7.336, 8.24], [5.709, 4.373, 11.335], [6.863, 6.361, 8.69], [10.05, 0.201, 13.264], [8.092, 10.269, 7.636], [0.619, 5.64, 5.695], [5.24, 8.188, 9.57], [3.835, 1.949, 5.069], [0.667, 4.243, 6.525], [4.625, 6.351, 7.414], [8.202, 0.136, 6.041], [4.425, 3.103, 7.31], [7.179, 9.641, 5.229], [0.771, 4.534, 8.124], [8.822, 2.155, 8.27], [4.677, 1.736, 8.149], [6.375, 4.028, 9.885], [8.435, 2.931, 6.903], [2.542, 10.154, 9.506], [8.87, 4.716, 9.429], [3.421, 6.467, 11.328], [3.308, 0.693, 10.477], [1.352, 7.004, 6.155], [7.817, 1.752, 5.918], [5.42, 7.312, 5.068], [9.778, 3.491, 6.203], [0.562, 8.519, 9.86], [3.579, 0.453, 5.712], [7.488, 3.739, 14.026], [2.006, 3.444, 6.092], [5.141, 8.811, 11.067], [9.753, 10.49, 5.561], [1.272, 7.04, 7.789], [4.346, 7.69, 11.928], [5.799, 8.831, 5.634], [4.412, 10.269, 11.2], [2.869, 7.014, 5.607], [2.227, 1.471, 11.403], [7.788, 0.97, 8.684], [6.238, 1.427, 8.473], [0.658, 9.84, 6.057], [8.106, 6.451, 14.069], [2.009, 0.063, 5.502], [0.434, 5.963, 10.157], [0.725, 9.852, 7.666], [7.943, 0.501, 10.212], [8.99, 9.789, 12.407], [3.978, 0.544, 7.29], [3.627, 3.347, 5.915], [10.465, 4.557, 9.545], [0.217, 0.7, 9.926], [5.976, 8.555, 7.227], [4.214, 4.76, 5.316], [7.401, 4.099, 7.426], [2.213, 6.04, 12.303], [9.508, 0.524, 14.77], [3.977, 1.857, 9.589], [7.052, 5.3, 13.692], [1.259, 7.121, 9.405], [7.647, 10.453, 11.687], [4.331, 5.165, 11.032], [0.971, 9.947, 9.236], [1.753, 3.783, 14.04], [4.566, 9.791, 5.151], [4.319, 6.324, 5.811], [0.394, 3.296, 10.474], [2.78, 6.998, 9.932], [6.44, 5.166, 21.771], [9.028, 3.413, 22.87], [3.777, 10.416, 22.862], [2.663, 2.934, 15.62], [9.03, 10.413, 22.867], [7.881, 1.667, 23.295], [5.031, 6.914, 21.286], [2.31, 6.915, 21.482], [1.194, 5.166, 21.773], [10.023, 6.9, 19.247], [2.648, 9.237, 16.09], [4.6, 3.347, 19.182], [9.027, 6.912, 22.869], [5.071, 5.169, 23.246], [9.149, 8.77, 19.384], [5.443, 0.529, 14.412], [-0.179, 8.668, 23.236], [2.86, 0.919, 15.123], [6.242, 10.089, 17.231], [1.194, 8.666, 21.766], [0.496, 4.0, 17.585], [7.88, 5.166, 23.297], [6.38, 8.355, 19.525], [-0.18, 5.162, 23.243], [0.332, 1.774, 19.525], [8.505, 2.932, 18.199], [2.156, 8.489, 17.918], [4.42, 10.249, 15.916], [1.002, 8.52, 19.648], [6.443, 8.661, 21.767], [0.977, 5.122, 19.657], [2.307, 3.418, 21.486], [2.422, 5.04, 16.006], [3.415, 6.809, 17.516], [8.513, 6.865, 17.881], [-0.218, 3.408, 21.287], [7.441, 4.95, 18.029], [7.561, 6.912, 21.476], [6.146, 5.167, 19.679], [5.028, 3.424, 21.286], [6.444, 1.666, 21.768], [2.307, 10.417, 21.474], [-0.042, 10.342, 19.01], [5.07, 1.668, 23.234], [7.681, 8.839, 17.993], [4.073, 10.775, 19.299], [7.881, 8.659, 23.295], [7.205, 1.894, 15.789], [7.556, 3.418, 21.481], [2.63, 8.67, 23.293], [0.855, 6.784, 17.684], [3.778, 3.418, 22.872], [3.58, 5.187, 19.361], [1.191, 1.666, 21.768], [5.977, 6.425, 17.417], [2.63, 1.664, 23.293], [8.48, 4.893, 16.291], [-0.221, 10.417, 21.282], [5.071, 8.666, 23.238], [4.728, 6.753, 15.717], [9.088, 6.702, 15.75], [2.63, 5.169, 23.303], [3.779, 6.916, 22.872], [4.937, 6.898, 19.145], [5.03, 10.412, 21.279], [5.34, 8.525, 15.369], [6.098, 1.596, 19.559], [6.052, 3.423, 17.709], [-0.214, 6.911, 21.289], [3.82, 8.667, 19.113], [-0.179, 1.661, 23.241], [7.553, 10.413, 21.485], [0.923, 9.94, 13.723], [6.75, 5.368, 12.098], [2.168, 10.489, 18.541], [7.237, 1.064, 12.776], [2.194, 5.157, 17.958], [0.274, 6.508, 14.715], [8.284, 8.513, 16.053], [6.622, 9.169, 11.681], [1.835, 5.71, 14.15], [5.702, 5.587, 14.52], [3.153, 6.944, 14.558], [0.325, 9.604, 17.075], [0.833, 1.863, 16.051], [6.881, 1.536, 17.694], [9.185, 2.828, 15.506], [7.378, 9.759, 14.557], [8.473, 10.858, 18.152], [3.086, 3.437, 17.668], [4.562, 2.968, 14.897], [-0.4, 3.513, 19.139], [8.94, 5.072, 19.503], [6.058, 2.315, 13.999], [3.416, 1.926, 19.937], [1.134, 10.564, 15.559], [4.605, 1.211, 17.509]]}, "run_times": ["melt and quench of 2 cells with the learned potential PET-MAD, 64 runs (169 atoms): 2,121 to 4,996 s each on 4 vCPUs (AMD EPYC, Intel Xeon).", "r²SCAN relaxation, 128 runs (169 atoms): 104 to 1,045 s each on 16 vCPUs (AMD EPYC, Intel Xeon).", "HSE06 single point, 4 runs (169 atoms): 406 to 755 s each on 16 vCPUs (AMD EPYC)."]}